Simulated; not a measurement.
{"formula": "MgBe2Te3", "space_group": "Cc", "property": "point defect", "of": {"defect": "F on Te's site", "site": ["Te", "4a", 0.3554, 0.3986, 0.0976]}, "method": {"name": "HSE06 supercell at one k-point, with the atoms held where r²SCAN+rVV10 left them after a search in PBEsol, and corrected for its size", "program": "VASP 6.6.1, with our DFT code for the band gap and the permittivities, and pydefect 0.10.1 for the correction"}, "notes": ["Charges from +1 to −1 were calculated, in a supercell of 48 atoms whose images lie 11.0 Å apart. There, at one mean-value k-point, away from Γ, VASP relaxed 13 defect structures with PBEsol, and then, with r²SCAN+rVV10, the best at each charge that the defect held. A relaxation stops, often at its first step in the second functional, once it is predicted to gain under 4 meV more in the first or 8 meV in the second, and that gain is counted. One that runs out of steps may have up to 50 meV left. The size correction (after Kumagai and Oba) uses a static permittivity of 8.2 to 8.3 by axis. Of three sites it is on the one that is lowest at a charge of +1, by 0.20 and 0.22 eV in PBEsol. Its other charges were started only there, and on another site its levels may differ.", "Only the nearest neighbours are listed, so longer bonds may be left out.", "The remaining notes are on the crystal's structure and ground state.", "The gap in r²SCAN+rVV10 is typically 20 to 30% too narrow, by our tests.", "With spin–orbit coupling a gap in r²SCAN+rVV10 is usually too narrow, so it needn't be nearer the real one than the gap without."], "caution": "Some of these results are doubtful; see the notes after them.", "structure": {"cell": {"a": 7.219, "b": 12.614, "c": 7.152, "beta": 108.58}, "sites": [["Mg", "4a", 0, 0.0862, 0], ["Be", "4a", 0.0011, 0.4165, 0.9937], ["Be", "4a", 0.497, 0.2427, 0.9929], ["Te", "4a", 0.3554, 0.3986, 0.0976], ["Te", "4a", 0.3602, 0.233, 0.6262], ["Te", "4a", 0.4034, 0.08, 0.1295]], "relaxed_in": "r²SCAN+rVV10", "starting_structure": "a calculated one from the Alexandria database"}, "values": {"host_band_gap_eV": 2.76, "stable_charges": [1, -1], "transition_levels": [{"charges": "+1/-1", "above_valence_band_eV": 1.91, "below_conduction_band_eV": 0.85}]}, "ground_state": {"method": "r²SCAN+rVV10", "program": "our DFT code", "energy_above_hull_meV_per_atom": 45, "magnetic_order": "none"}, "notes_on_the_results": {"notes": ["VASP then ran HSE06 on three of the defect's structures and on the perfect cell, with the atoms held. Those are the states that were stable in r²SCAN or might become so, and the hybrid hasn't tested any other charge. The valence-band top is the perfect cell's highest level, moved by r²SCAN's step from its k-point to the true top, and the gap of 2.8 eV is HSE06's by our DFT code. These values leave out spin–orbit coupling, which narrows the ground state's gap by 0.26 eV.", "As the Fermi level rises through the gap, the defect's charge goes from +1 to −1. (+1/−1) lies 1.91 eV above the valence-band top and 0.85 eV below the conduction-band bottom. It takes more than one electron at once (negative U), and there the charge 0 lies 0.15 eV higher.", "Counting from the valence-band top, the study from r²SCAN+rVV10's energies, in the same gap, has (+1/−1) at 1.85 eV.", "At a charge of +1, it has 2 Mg at 1.90 Å, where Te had 2 Be at 2.44 Å and 2 Mg at 2.74 to 2.76 Å (of which 2 Be are now 3.57 to 3.68 Å away), and lies 1.0 Å off the site. At a charge of −1, it has 1 Be at 1.51 Å and 1 Mg at 1.95 Å, where Te had 2 Be at 2.44 Å and 2 Mg at 2.74 to 2.76 Å (of which 1 Mg is now 3.08 Å away and 1 Be is now 3.24 Å away), and lies 1.3 Å off the site, and 2 Mg atoms have moved 0.9 to 1.0 Å towards the defect's site.", "HSE06 often makes so wide a gap too narrow, by a few tenths of an eV or, in the widest, by over 2 eV, so levels may lie further from one edge or both than is given, and one just inside the true gap may be missed."], "on_the_method": {"known_error": "Twenty donors' levels were 0.13 eV from measured ones on average, but the eight deeper than 0.1 eV were 0.3 off and the worst 1.2."}}, "run_times": {"this_property": ["Our DFT code, r²SCAN single point, 2 runs (12 atoms): 15 s (36 k-points) and 30 s (135 k-points) on 4 vCPUs (AMD EPYC).", "Our DFT code, r²SCAN single point with band energies (12 atoms, 36 k-points, bands at 79 k-points): 15 s on 16 vCPUs (AMD EPYC).", "Our DFT code, r²SCAN single point with band energies, 2 runs (12 atoms, 36 k-points): 17 s (bands at 8 k-points) and 21 s (bands at 20 k-points) on 4 vCPUs (AMD EPYC).", "Our DFT code, HSE06 single point with band energies (12 atoms, 36 k-points, bands at 1 k-point): 4.2 min on 16 vCPUs (Intel Xeon).", "Our DFT code, r²SCAN single point with band energies (12 atoms, 4×4×4 k-mesh, bands at 4 k-points): 16 s on 4 vCPUs (Intel Xeon 6975P-C).", "Our DFT code, r²SCAN DFPT Γ-point phonons, permittivity and Born charges with their ground state (12 atoms, 60 k-points, further k-points of its own for the field's response): 6.7 min on 4 vCPUs (Intel Xeon Platinum 8488C).", "pydefect, finite-size charge corrections, 14 runs: 2 s each on 4 vCPUs (AMD EPYC), summing to 28 s.", "Its runs, timed or not, include those on the perfect crystal, and the semilocal search for the defect's structures."]}}